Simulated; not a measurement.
{"formula": "Fe2Sn3", "space_group": "P-4c2", "property": "Mössbauer parameters", "of": {"nucleus": "119Sn"}, "method": {"name": "r²SCAN", "program": "dft", "known_error": "In our tests its isomer shifts missed 27 measured ones by 0.12 mm/s on average, and its splittings were typically a quarter off, and too large for tin(II)."}, "notes": ["The parameters are for atoms at rest. Velocities are for the γ ray of 23.87 keV. The splitting has the sign of eQVzz, for the excited level's tabulated quadrupole moment Q of −132 mb (Stone, IAEA, INDC(NDS)-0833, 2021). A site's number counts its element's sites in the structure's order.", "The hyperfine field rests on the calculated magnetic order, leaves out its orbital and dipolar parts, and isn't given as a value. At Sb in Pd₂MnSb it was 15% too large (Phys. Rev. C 13, OSTI 7362589).", "The isomer shift is against CaSnO₃ or SnO₂, from the density at the nucleus by a straight line that is fitted to the measured shifts of 27 sites. How well it ranks similar crystals hasn't been tested.", "Spin–orbit coupling is left out, which can move the gradients at and beside Sn. In our tests it moved some heavy elements' by next to nothing, and Bi's in Bi₂Se₃ by over half.", "The gradients are those of the magnetic state, whose order, uneven filling of the orbitals or slight distortion can give a site a gradient or an asymmetry that the structure's symmetry forbids.", "The remaining notes are on the crystal's structure and ground state.", "r²SCAN puts the magnetic metals Cr, Fe and Co too low in energy beside many of their compounds, so one that has been made can seem unstable, most of all where that element is among its competing phases. r²SCAN puts grey tin, the reference for Sn, about 0.1 eV per atom too far below white tin, the metal (against the real difference in Mehl et al., arXiv:2010.07168). So a metal's formation energy can be about 0.1 eV too high for each Sn atom, as our fit to measured intermetallics also finds, with a wide scatter. That changes its energy above the hull only where elemental Sn is a competing phase.", "r²SCAN can give a metal moments that are too large, or that the real one lacks, and can choose the wrong order."], "values": {"sites": {"Sn1": {"isomer_shift_mm_per_s": 2.06, "quadrupole_splitting_mm_per_s": 1.71, "Vzz_1e21_V_per_m2": -19.8, "asymmetry": 0.49, "Vzz_axis": "at 13° to its shortest bond (to Fe)", "contact_hyperfine_field_T": null}, "Sn2": {"isomer_shift_mm_per_s": 2.14, "quadrupole_splitting_mm_per_s": -2.18, "Vzz_1e21_V_per_m2": 24.5, "asymmetry": 0.68, "Vzz_axis": "at 85° to its shortest bond (to Fe)", "contact_hyperfine_field_T": null}}, "mean_isomer_shift_mm_per_s": 2.12}, "structure": {"cell": {"a": 6.192, "c": 9.928}, "sites": [["Fe", "2a", 0, 0, 0.25], ["Fe", "2d", 0.5, 0.5, 0], ["Fe", "4i", 0, 0.5, 0.1249], ["Sn", "4e", 0.3164, 0.3164, 0.25], ["Sn", "8j", 0.1629, 0.277, 0.9159]], "relaxed_in": "r²SCAN", "starting_structure": "a guess, made by putting other elements into a known structure and scaling its cell"}, "ground_state": {"method": "r²SCAN", "program": "dft", "energy_above_hull_meV_per_atom": 273, "magnetic_order": "ferrimagnetic"}, "notes_on_the_results": {"notes": ["At Sn1 the calculation gives a contact hyperfine field of size 37.6 T.", "At Sn2 the calculation gives a contact hyperfine field of size 21.3 T.", "By Löwdin's projections, Sn1's valence shell holds 1.52 s and 2.79 p electrons, of which the p orbital along the axis of Vzz holds 1.06 electrons, and the two across it 0.87 each on average; Sn2's valence shell holds 1.55 s and 2.75 p electrons, of which the p orbital along the axis of Vzz holds 0.75 electrons, and the two across it 1.00 each on average. These counts move charge from anions to cations, so they compare only between sites with like neighbours, and to about 0.03 electron. In our tests such counts followed large changes of a gradient, but not always those of about 10%. In a few test crystals an s electron was worth about +3.6 mm/s of shift, and a p electron −0.4."]}, "run_times": {"this_property": ["r²SCAN single point with electric field gradients, 2 runs (20 atoms, spin-polarised): 2.2 min (256 k-points) and 3.7 min (512 k-points) on 16 vCPUs (AMD EPYC).", "r²SCAN single point (20 atoms, 256 k-points, spin-polarised): 3.3 min on 16 vCPUs (Intel Xeon).", "Together these used 2.5 vCPU-hours."]}}